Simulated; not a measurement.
{"formula": "LaMgIrSi2", "space_group": "I-4m2", "property": "Bader charges", "method": {"name": "r²SCAN, with Bader's analysis of the density", "program": "our DFT code", "known_error": "In our tests on over 100 crystals, our DFT code's and VASP's mean charges of an element differed by 0.01 e in the median, and by about 0.3 e at most, in perchlorates, where our DFT code's match a calculation with all the electrons."}, "notes": ["A Bader charge is not an oxidation state: in a salt it's usually smaller, and in an alloy it also counts how the atoms share the space.", "Our own script averages the atoms' charges, and gives any maximum of the density on a bond between two like atoms of a non-metal or metalloid to those atoms.", "Electrons between the atoms, as in an electride, count as an atom's unless the density has a maximum there.", "The values leave out spin–orbit coupling."], "caution": "The crystal's structure or ground state is in some doubt; see the notes after the results.", "structure": {"cell": {"a": 4.158, "c": 10.799}, "sites": [["La", "2a", 0, 0, 0], ["Mg", "2c", 0, 0.5, 0.25], ["Ir", "2d", 0, 0.5, 0.75], ["Si", "4e", 0, 0, 0.3858]], "relaxed_in": "r²SCAN", "starting_structure": "a calculated one from the Open Quantum Materials Database"}, "values": {"mean_charges_e": {"La": 1.48, "Mg": 1.59, "Ir": -1.65, "Si": -0.71}, "mean_basin_volumes_Å3": {"La": 21.0, "Mg": 5.4, "Ir": 26.3, "Si": 20.3}}, "ground_state": {"method": "r²SCAN", "program": "our DFT code", "energy_above_hull_meV_per_atom": 81, "magnetic_order": "none"}, "notes_on_the_results": {"notes": ["The remaining notes are on the crystal's structure and ground state.", "Another structure of this formula, one from our own calculations in space group P4/nmm, lies 73 meV per atom below the crystal."]}, "run_times": {"this_property": ["Our DFT code, r²SCAN single point with Bader charges (5 atoms, 972 k-points): 14 s on 4 vCPUs (AMD EPYC)."]}}